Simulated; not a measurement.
{"formula": "Ba2InO3F", "space_group": "P4/nmm", "property": "point defect", "of": {"defect": "Sn on In's site"}, "method": {"name": "r²SCAN supercell at one k-point, searched from several starting structures in PBEsol, corrected for its size, and set against HSE06's band edges", "program": "VASP 6.6.1, with our DFT code for the band edges and the permittivity, and pydefect 0.10.1 for the correction"}, "notes": ["Charges from +1 to −1 were calculated, in a supercell of 112 atoms whose images lie 11.8 Å apart. There, at one mean-value k-point, away from Γ, VASP relaxed eleven defect structures with PBEsol, and then, with r²SCAN, the best at each charge that the defect held. A relaxation stops, often at its first step in the second functional, once it is predicted to gain under 4 meV more in the first or 8 meV in the second, and that gain is counted. One that runs out of steps may have up to 50 meV left. The size correction (after Kumagai and Oba) uses a static permittivity of 15 to 23 by axis.", "The remaining notes are on the crystal's structure and ground state.", "The gap in r²SCAN is typically 20 to 30% too narrow, by our tests."], "caution": "Some of these results are doubtful; see the notes after them.", "structure": {"origin_choice": 2, "cell": {"a": 4.178, "c": 13.923}, "sites": [["Ba", "2c", 0.25, 0.25, 0.1021], ["Ba", "2c", 0.25, 0.25, 0.3801], ["In", "2c", 0.25, 0.25, 0.7663], ["O", "2c", 0.25, 0.25, 0.9179], ["O", "4f", 0.75, 0.25, 0.2591], ["F", "2c", 0.25, 0.25, 0.5743]], "relaxed_in": "r²SCAN", "starting_structure": "a calculated one from the Materials Project"}, "values": {"host_band_gap_eV": 3.62, "stable_charges": null, "transition_levels": [{"charges": "+1/0", "above_valence_band_eV": null, "below_conduction_band_eV": null}, {"charges": "0/-1", "above_valence_band_eV": null, "below_conduction_band_eV": null}], "formation_energy_with_fermi_level_at_valence_band_top_eV": {"+1": -1.83, "0": null, "-1": 4.5}, "formation_energy_with_fermi_level_in_mid_gap_eV": -0.02, "growth_for_these_energies": {"favours_the_defect": "most", "chemical_potentials_from_elements_at_0_K_eV": {"Sn": -0.4, "In": 0.0}, "in_equilibrium_with": ["elemental In", "solid BaF₂ from the Materials Project", "solid Ba₂SnO₄ from the Materials Project"]}, "unpaired_electrons": {"+1": 0, "0": 1, "-1": 0}}, "ground_state": {"method": "r²SCAN", "program": "our DFT code", "energy_above_hull_meV_per_atom": 0, "magnetic_order": "none"}, "notes_on_the_results": {"notes": ["Aligned by the mean electrostatic potential, HSE06's valence-band top lies 0.61 eV below r²SCAN's, and its conduction-band bottom 0.21 eV above r²SCAN's, whose gap is 2.80 eV with the supercell's settings. Unless it is said below, a deep level stays put while those edges move, so its depth changes by that edge's shift.", "At a charge of +1, it has 5 O at 2.01 to 2.04 Å, where In had 5 O at 2.12 Å. At a charge of −1, it has 5 O at 2.16 Å, where In had 5 O at 2.12 Å, and lies 0.3 Å off the site, and one F atom has moved 2.2 Å away from the defect's site. At a charge of 0 the defect has the localised electron. 30% of its orbital is on one Sn. The Sn's 5 bonds to O, of 2.01 to 2.04 Å, lengthen by between 0.03 and 0.08 Å. Farther out, one F at 2.59 Å moves most, by 0.22 Å outwards.", "The following capture's numbers are only for information, and aren't settled, since the energy of one of its two charges isn't. At a charge of 0 the defect can capture a hole from the valence-band top, which frees 3.11 eV. The atoms then move, by 2.3 amu^½ Å in mass-weighted distance, and give 0.95 eV to phonons, so the emission peaks at 2.15 eV. Of that relaxation, 0.33 eV is the correction for the cell's size, mostly for the ions' polarisation beyond it. The motion and its forces are only those within the cell. By the forces that set off that motion, the phonons' mean energy is 64 meV, and so the Huang–Rhys factor is 15. That makes the band 0.58 eV wide at half its height in the cold, and 0.63 eV at 300 K. The two states' parabolas cross 1.2 eV up, which is the classical barrier to capture without light. Any error in HSE06's gap passes into these energies.", "At a charge of −1 the extra electrons spread widely from each of the search's usual starting structures that settled in PBEsol, whose conduction band lies too low. So four distorted starting structures were relaxed again at a k-point where that band lies 0.98 eV higher. The lowest structure that kept those electrons localised was relaxed in r²SCAN at the usual k-point, and kept them there too.", "At a charge of 0 the electron is loosely trapped. In our tests such ones came out up to 1.1 eV deeper than in HSE06, so that charge's energy and levels aren't settled.", "These numbers aren't settled, and are only for information. The charges that came out stable are +1, 0 and −1. With the Fermi level at the valence-band top, the formation energy came out at 1.27 eV at a charge of 0. A localised carrier's energy is from an orbital of the distorted cell without it, and moves with its band edge from r²SCAN to HSE06. Counted from the valence-band top, the runs put the level (+1/0) at 3.11 eV and the level (0/−1) at 3.22 eV.", "F₂ and O₂ are taken as no richer than at 1000 K and 1 bar, and all else is at 0 K. With the Fermi level less than 1.83 eV above the valence-band top its energy is below zero, so it would form until it had pushed the Fermi level back.", "Only the nearest neighbours are listed, so longer bonds may be left out. HSE06 often makes so wide a gap too narrow, by a few tenths of an eV or, in the widest, by over 2 eV, so levels may lie further from one edge or both than is given, and one just inside the true gap may be missed. The edges' error also passes into the formation energies of charged states, and of those with a shallow or localised carrier."], "on_the_method": {"known_error": "Twenty donors' levels were 0.15 eV from measured ones on average, but the seven deeper than 0.1 eV were 0.4 off and the worst 1.4; formation energies were 0.5 eV off for Schottky and Frenkel pairs, nearly all in halides, and a like calculation of neutral oxygen vacancies was 0.8 eV off."}}, "run_times": {"this_property": ["Our DFT code, r²SCAN single point (14 atoms, 36 k-points): 6 s on 4 vCPUs (AMD EPYC).", "Our DFT code, HSE06 single point with band energies (14 atoms, 36 k-points, bands at 1 k-point): 43 s on 16 vCPUs (AMD EPYC).", "Our DFT code, r²SCAN single point with band energies (14 atoms, 147 k-points, bands at 4 k-points): 11 s on 4 vCPUs (AMD EPYC).", "Our DFT code, r²SCAN DFPT Γ-point phonons, permittivity and Born charges with their ground state (14 atoms, 36 k-points, further k-points of its own for the field's response): 23 s on 16 vCPUs (AMD EPYC).", "pydefect, finite-size charge corrections, 17 runs: 2 to 7 s each on 4 vCPUs (AMD EPYC), summing to 60 s.", "Its runs, timed or not, include those on the perfect crystal, and any on an element, but not those behind its hull of competing phases."]}}